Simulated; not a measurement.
{"formula": "C7H9BO3", "space_group": "P2_1/c", "property": "band gap", "method": {"name": "HSE06, without phonons or spin–orbit coupling, but for the values that name the coupling", "program": "dft", "known_error": "In our tests on crystals of molecules or rare-gas atoms, HSE06's gap was 2 to 4.6 eV narrower than our G₀W₀'s and 3.8 narrower than one measured band gap, though 0.3 above one edge of absorption."}, "caution": "The crystal's structure or ground state is in some doubt; see the notes after the results.", "values": {"band_gap_eV": 4.62, "gap_type": "direct", "valence_top_at": "Γ", "conduction_bottom_at": "Γ", "least_direct_gap_eV": 4.62, "band_gap_with_spin_orbit_eV": 4.62}, "structure": {"cell": {"a": 10.546, "b": 4.973, "c": 14.004, "beta": 113.33}, "sites": [["C", "4e", 0.0346, 0.2493, 0.102], ["C", "4e", 0.157, 0.2154, 0.3179], ["C", "4e", 0.1843, 0.0267, 0.2546], ["C", "4e", 0.2225, 0.1912, 0.4253], ["C", "4e", 0.275, 0.6856, 0.7999], ["C", "4e", 0.3132, 0.5199, 0.9727], ["C", "4e", 0.3372, 0.7076, 0.9068], ["H", "4e", -0.0015, 0.2208, 0.0184], ["H", "4e", 0.0535, 0.7461, 0.3756], ["H", "4e", 0.0874, 0.0569, 0.6238], ["H", "4e", 0.0871, 0.119, 0.7842], ["H", "4e", 0.2009, 0.1575, 0.9729], ["H", "4e", 0.2948, 0.6677, 0.2503], ["H", "4e", 0.3788, 0.1665, 0.1301], ["H", "4e", 0.4067, 0.6251, 0.4402], ["H", "4e", 0.4949, 0.6983, 0.7074], ["B", "4e", 0.3858, 0.5531, 0.0926], ["O", "4e", 0.1269, 0.0326, 0.149], ["O", "4e", 0.397, 0.1544, 0.6608], ["O", "4e", 0.4374, 0.7004, 0.6325]], "relaxed_in": "r²SCAN+rVV10", "starting_structure": "a measured one from the Crystallography Open Database"}, "ground_state": {"method": "r²SCAN+rVV10", "program": "dft", "energy_above_hull_meV_per_atom": 189, "band_gap_eV": 3.83, "magnetic_order": "none"}, "notes_on_the_results": {"notes": ["Spin–orbit coupling doesn't change the gap in r²SCAN on this structure, and so is taken not to change HSE06's.", "The remaining notes are on the crystal's structure and ground state.", "Its volume ends 9% smaller and its cell's a ends 6% shorter than in the measured structure from which it began. The calculation leaves out thermal and zero-point expansion."]}, "run_times": {"this_property": ["HSE06 single point with band energies (80 atoms, 12 k-points, bands at 8 k-points): 44 s on 32 vCPUs (Intel Xeon).", "r²SCAN single point, 2 runs (80 atoms): 15 s (18 k-points) and 24 s (60 k-points) on 16 vCPUs (Intel Xeon).", "r²SCAN single point with band energies, 3 runs (80 atoms, 18 k-points): from 23 s (bands at 22 k-points) to 41 s (bands at 61 k-points) on 16 vCPUs (Intel Xeon), summing to 93 s.", "r²SCAN+SOC single point with band energies (80 atoms, 18 k-points, with a search for the band edges over many further k-points): 20 s on 16 vCPUs (AMD EPYC).", "Together these used 64 vCPU-minutes.", "Of these, the runs added for a study of the band edges with spin–orbit coupling (methods run: r²SCAN, r²SCAN+SOC) used 41 vCPU-minutes.", "A calculation may also rest on runs that weren't added for it."]}}